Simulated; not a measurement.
{"formula": "MnTe2S6", "space_group": "C2/m", "property": "band gap", "method": {"name": "HSE06, without phonons or spin–orbit coupling, but for the values that name the coupling", "program": "dft", "known_error": "In our tests on 44 magnetic insulators of 3d metals, HSE06 missed the measured gap, mostly an edge of absorption, by 0.7 eV on average, and was usually too wide."}, "notes": ["Whether the gap is direct is judged in the zone of the magnetic cell, which is twice as large as the crystal's primitive cell and folds its bands.", "HSE06 can hold up moments and open a false gap in a compound that is really a metal, as many with one d electron or a mixed valence are.", "That is with the moments along c, and is only an estimate, since a magnet's band edges may be other states in the two methods.", "The remaining notes are on the crystal's structure and ground state.", "r²SCAN+rVV10 can choose the wrong magnetic order, or give one to a crystal that really has none."], "caution": "The crystal's structure or ground state is in some doubt; see the notes after the results.", "structure": {"cell": {"a": 11.765, "b": 3.617, "c": 10.646, "beta": 114.26}, "sites": [["Mn", "2a", 0, 0, 0], ["Te", "4i", 0.3439, 0, 0.6807], ["S", "4i", 0.0247, 0, 0.7966], ["S", "4i", 0.3275, 0, 0.3898], ["S", "4i", 0.3525, 0, 0.9205]], "relaxed_in": "r²SCAN+rVV10", "starting_structure": "a calculated one from the Alexandria database"}, "values": {"band_gap_eV": 0.25, "gap_type": "indirect", "least_direct_gap_eV": 0.48, "band_gap_with_spin_orbit_eV": 0.24}, "ground_state": {"method": "r²SCAN+rVV10", "program": "dft", "energy_above_hull_meV_per_atom": 81, "band_gap_eV": 0.14, "band_gap_with_spin_orbit_eV": 0.13, "magnetic_order": "antiferromagnetic"}, "notes_on_the_results": {"notes": ["The gap with spin–orbit coupling is HSE06's, less the 0.01 eV that the coupling takes from the gap in r²SCAN+rVV10 on this structure.", "The coupling changes the ground state's gap by at most a third, and on average narrows its direct gaps by under a third of the least one, so the bands are taken not to be inverted by it.", "The remaining notes are on the crystal's structure and ground state.", "Calculated moments can open a gap as narrow as this crystal's in one that is really a metal, as r²SCAN's do in TaSe₂, though a real gap may also be wider."]}, "run_times": {"this_property": ["HSE06 single point with band energies, 6 runs (18 atoms, 20 k-points, spin-polarised): from 46 s to 81 s (both of those: bands at 7 k-points) on 16 vCPUs, summing to 6.0 min.", "PBEsol+U single point, 6 runs (18 atoms, 12 k-points, spin-polarised): 13 to 28 s each on 4 vCPUs (Intel Xeon), summing to 2.1 min.", "PBEsol+U search for the lowest filling of the orbitals (18 atoms, 12 k-points, spin-polarised, light settings): 27 s on 4 vCPUs (Intel Xeon).", "Together these used 1.8 vCPU-hours."]}}